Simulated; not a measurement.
{"formula": "MgS", "space_group": "P6_3/m", "property": "electric field gradients and quadrupole couplings", "method": {"name": "r²SCAN+rVV10", "program": "dft", "known_error": "In our tests on 74 crystals, 83 quadrupole couplings of various elements lay typically 10% from the measured ones, and within 25% four times in five, though small ones can be far off."}, "notes": ["The gradients are for atoms at rest. Vzz is the tensor's principal value of largest size. A coupling is the size of eQVzz/h, for the isotope's tabulated quadrupole moment Q (Stone, IAEA, INDC(NDS)-0833, 2021).", "The remaining notes are on the crystal's structure and ground state.", "The gap in r²SCAN+rVV10 is typically 20 to 30% too narrow, by our tests."], "values": {"sites": {"Mg": {"Vzz_1e21_V_per_m2": 1.03, "asymmetry": 0.56, "Vzz_axis": "at right angles to c", "isotope": "25Mg", "quadrupole_coupling_size_MHz": 4.95, "highest_NQR_line_MHz": 1.41}, "S": {"Vzz_1e21_V_per_m2": -1.24, "asymmetry": 0.45, "isotope": "33S", "quadrupole_coupling_size_MHz": 2.09, "highest_NQR_line_MHz": 1.08}}}, "structure": {"cell": {"a": 9.57, "c": 4.105}, "sites": [["Mg", "6h", 0.0703, 0.4141, 0.25], ["S", "6h", 0.0883, 0.6832, 0.25]], "relaxed_in": "r²SCAN+rVV10", "starting_structure": "a calculated one from the Alexandria database"}, "ground_state": {"method": "r²SCAN+rVV10", "program": "dft", "energy_above_hull_meV_per_atom": 151, "magnetic_order": "none"}, "notes_on_the_results": {"notes": ["The remaining notes are on the crystal's structure and ground state.", "The crystal lies 151 meV per atom above another structure of this formula, a measured one (COD 9008672) in space group Fm-3m."]}, "run_times": {"this_property": ["r²SCAN+rVV10 single point with electric field gradients (12 atoms, 144 k-points): 11 s on 4 vCPUs (AMD EPYC)."]}}